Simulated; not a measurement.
{"reaction": "InMe2(O2CH) → InMe2 + O2CH", "what": "Loss of O2CH from (formato)dimethylindium as a radical, in the gas", "ligands": {"Me": "methyl", "O2CH": "formato"}, "about": "Each species is calculated as one uncharged molecule in vacuum, in its lowest form found, whatever its form in a real solid, liquid or vapour. Molecules are chosen to fill series, and some have never been made.", "series": ["Loss of O2CH from MMe2(O2CH) as a radical, in the gas", "Loss of X from InMe2X as a radical, in the gas"], "method": {"program": "The DFT code, in Gaussian basis sets, with all electrons and scalar relativity (X2C).", "structures": "Shapes, conformers and spins were searched with the learned potential OrbMol-v2. The lowest few of each spin were then relaxed in PBE0-D3(BJ), which also gave the harmonic vibrations. That used x2c-TZVPPall on C and H, and the energies' basis on other atoms.", "energies": "Single points on those structures, each with a search for lower electronic states, in x2c-TZVPPall (quadruple zeta from K on) with added diffuse functions, and with no counterpoise correction. Open shells are unrestricted, and so is a singlet where that lowers it. Each species has the spin that is lowest in ωB97M-V, which is the main method. ωB97M(2) is a double hybrid.", "CCSD(T)": "On restricted Hartree–Fock orbitals, in x2c-TZVPPall, plus MP2's change on going to x2c-QZVPPall with added diffuse functions. Hf to Hg instead have cc-pwCVTZ-PP and cc-pwCVQZ-PP, with core potentials. The valence is correlated, with any shells just under it, and the rest is frozen. It isn't extrapolated to a complete basis. Where CCSD(T)'s reference wasn't Hartree–Fock's lowest determinant, both runs of MP2 kept that reference, by maximum overlap. ", "thermal_terms": "An ideal gas at 1 bar, of rigid rotors with PBE0-D3(BJ)'s unscaled harmonic vibrations. The entropy of modes under about 100 cm⁻¹ is damped by Grimme's formula. Only one conformer counts, so entropies and free energies of floppy molecules are rough. All the methods share these terms, and the spin–orbit shift.", "charges_and_bond_orders": "Intrinsic charges and spin populations come from the DFT code's own form of intrinsic atomic orbitals, and bond orders are Wiberg–Mayer indices in similar orbitals.", "spin_orbit_coupling": "Its shift is that of self-consistent two-component PBE0, in a triple-zeta basis with spin–orbit core potentials on heavy atoms. A light degenerate radical has its first-order lowering instead, and a free F, Cl or Br atom has its hydride's shift plus that lowering (an atom's from the DFT code's built-in PBE atom)."}, "check_against_measurements": "This reaction counts as unchecked, as the check had too few cases like it. On 36 measured main-group bond enthalpies (nearly all to H, halogens or alkyls, and none of them to Ga or In), ωB97M-V is off by a mean of 10 kJ/mol (3.1%), and passes the marks that were set beforehand.", "check_of_the_search": "Of 139 random reactions that were searched again, with 2.5 times the effort and other random starts, 0 of 263 species and 2 of 32 saddles came out over 4 kJ/mol lower. The largest fall in a barrier was 41 kJ/mol (13%). The reaction enthalpies moved by a mean of 0.1 kJ/mol (0.04%). That leaves out 1 whose repeat hadn't ended.", "doubts": ["Some of these results are doubtful; see the notes after them."], "products_less_reactants": {"enthalpy_at_298_K_kJ_per_mol": {"ωB97M-V": 459.7, "PBE0-D3(BJ)": 428.2, "r²SCAN-D4": 414.1, "ωB97M(2)": 460.4, "CCSD(T)": 462.0}, "agreement": "The 5 values agree on its sign. They span 48 kJ/mol, or 10% of ωB97M-V's.", "its_parts_kJ_per_mol": {"ωB97M-V electronic energy": 481.8, "spin–orbit shift": -0.4, "PBE0-D3(BJ) zero-point energy": -24.1, "heating to 298 K": 2.5}, "PBE0-D3(BJ)_entropy_at_298_K_J_per_mol_K": 181, "ωB97M-V_Gibbs_energy_at_1_bar_kJ_per_mol": {"298 K": 406, "500 K": 368, "700 K": 330}, "D3(BJ)_dispersion's_part_of_PBE0's_value_kJ_per_mol": 5.9}, "the_broken_bond_in_PBE0-D3(BJ)": {"ligand": "O2CH", "binds": "by 2 of its 2 possible donor atoms", "distances_Å": {"In–O": [2.262, 2.263]}, "sum_of_those_bonds'_orders": 0.68, "ligand's_intrinsic_charge_e": -0.54, "ligand's_Bader_charge_e": -0.74, "electronic_energy_to_part_the_unrelaxed_fragments_kJ_per_mol": 487, "their_relaxation_afterwards_kJ_per_mol": {"the rest": -19, "the ligand": -19}}, "ceilings_on_the_rate": {"method": "A rough ceiling, as no path was searched: the equilibrium constant, times the rate at which the two products would rejoin if every collision of hard spheres 5 Å across did so, and at most kT/h. A barrier to rejoining, a change of spin or the need to line up makes the real rate lower, perhaps by powers of ten. It's the forward rate alone, in the high-pressure limit, so a small molecule at a reactor's pressure can be far slower, and a surface far faster. The rates aren't checked against measurements, and an error of 10 kJ/mol changes one 8-fold at 300 °C. The methods share their entropies, whose error can be tenfold too, and isn't in the spread.", "200 °C": {"log10_of_the_rate_per_s": {"ωB97M-V": -31.3, "PBE0-D3(BJ)": -27.9, "r²SCAN-D4": -26.3, "ωB97M(2)": -31.4, "CCSD(T)": -31.6}, "spread_across_methods_in_powers_of_ten": 5.3, "in_ωB97M-V": {"set_by": "the products' parting", "ΔH_kJ_per_mol": 459, "log10_of_the_prefactor_of_exp(−ΔH/RT)_per_s": 19.4}}, "300 °C": {"log10_of_the_rate_per_s": {"ωB97M-V": -22.5, "PBE0-D3(BJ)": -19.6, "r²SCAN-D4": -18.3, "ωB97M(2)": -22.5, "CCSD(T)": -22.7}, "spread_across_methods_in_powers_of_ten": 4.4, "in_ωB97M-V": {"set_by": "the products' parting", "ΔH_kJ_per_mol": 459, "log10_of_the_prefactor_of_exp(−ΔH/RT)_per_s": 19.4}}, "400 °C": {"log10_of_the_rate_per_s": {"ωB97M-V": -16.2, "PBE0-D3(BJ)": -13.8, "r²SCAN-D4": -12.7, "ωB97M(2)": -16.3, "CCSD(T)": -16.4}, "spread_across_methods_in_powers_of_ten": 3.7, "in_ωB97M-V": {"set_by": "the products' parting", "ΔH_kJ_per_mol": 458, "log10_of_the_prefactor_of_exp(−ΔH/RT)_per_s": 19.3}}}, "species": [{"species": "InMe2(O2CH)", "name": "(formato)dimethylindium", "formula": "C3H7InO2", "spin": "singlet", "starts_relaxed": {"by the learned potential": 24, "by DFT, until clearly higher": 1}, "in_PBE0-D3(BJ)": {"bonds_to_the_centre": [{"ligand": "Me", "count": 2, "distances_Å": {"In–C": 2.133}, "bond_order": 0.87, "relaxed_force_constant_N_per_m": 204, "ligand's_intrinsic_charge_e": -0.29}, {"ligand": "O2CH", "count": 1, "binds": "by 2 of its 2 possible donor atoms", "distances_Å": {"In–O": [2.262, 2.263]}, "sum_of_those_bonds'_orders": 0.68, "ligand's_intrinsic_charge_e": -0.54}], "angles_degrees": {"C–In–C": [143], "C–In–O": [106], "O–In–O": [58]}, "centre's_charge_e": {"intrinsic": 1.12, "Bader": 1.43}, "dipole_moment_D": 1.5, "highest_filled_level_eV": -7.76, "orbital_gap_eV": 7.21, "zero_point_energy_kJ_per_mol": 248.8, "entropy_at_298_K_J_per_mol_K": 405, "strongest_harmonic_infrared_bands_[cm⁻¹,km/mol]": [[310, 55], [750, 75], [1415, 104], [1630, 328], [3054, 79]], "atoms_Å": "In 0.000 0.000 0.000; C -0.331 -0.300 2.085; H -1.133 -1.026 2.212; H -0.614 0.635 2.568; H 0.572 -0.678 2.565; C 1.186 1.108 -1.383; H 1.010 2.177 -1.265; H 2.246 0.912 -1.223; H 0.916 0.811 -2.395; O -0.483 -1.968 -1.009; C -1.613 -1.521 -1.324; O -1.987 -0.362 -1.018; H -2.300 -2.168 -1.888"}}, {"species": "InMe2", "name": "dimethylindium", "formula": "C2H6In", "spin": "doublet", "⟨S²⟩_in_ωB97M-V": 0.754, "starts_relaxed": {"by the learned potential": 16, "by DFT, until clearly higher": 1}, "in_PBE0-D3(BJ)": {"bonds_to_the_centre": [{"ligand": "Me", "count": 2, "distances_Å": {"In–C": 2.196}, "bond_order": 0.87, "relaxed_force_constant_N_per_m": 154, "ligand's_intrinsic_charge_e": -0.31}], "angles_degrees": {"C–In–C": [118]}, "centre's_charge_e": {"intrinsic": 0.63, "Bader": 0.77}, "centre's_intrinsic_spin_population": 0.71, "dipole_moment_D": 0.25, "highest_filled_level_eV": -4.88, "orbital_gap_eV": 2.68, "zero_point_energy_kJ_per_mol": 181.3, "entropy_at_298_K_J_per_mol_K": 340, "strongest_harmonic_infrared_bands_[cm⁻¹,km/mol]": [[467, 48], [718, 47], [3043, 39], [3134, 24], [3164, 14]], "atoms_Å": "In 0.000 0.000 0.000; C 1.225 0.946 -1.559; H 1.843 1.720 -1.097; H 1.878 0.186 -1.992; H 0.613 1.384 -2.345; C 0.968 -0.555 1.892; H 0.259 -0.539 2.718; H 1.372 -1.564 1.794; H 1.788 0.138 2.093"}}, {"species": "O2CH", "name": "the neutral radical of the formato ligand", "formula": "CHO2", "smiles": "[O]C=O", "spin": "doublet", "⟨S²⟩_in_ωB97M-V": 0.756}], "notes_on_the_results": {"doubts": ["CCSD(T) is unsure for O2CH, whose T1 diagnostic is 0.050.", "The DFT code warned of O2CH in CCSD(T) (other roots, reference not lowest), so that method's value is less sure."]}, "run_times": ["search over shapes, conformers and spins, with the learned potential OrbMol-v2, 3 runs (4 to 13 atoms): 10 to 41 s each on 4 vCPUs (AMD EPYC).", "PBE0-D3(BJ) relaxations and vibrations, in the DFT code (13 atoms): 132 s on 8 vCPUs (AMD EPYC).", "single points in four functionals, with PBE0's charges and bond orders, in the DFT code (13 atoms): 69 s on 8 vCPUs (AMD EPYC).", "PBE0-D3(BJ) relaxations and vibrations, in the DFT code, 2 runs (4 to 9 atoms): 54 to 76 s each on 4 vCPUs (AMD EPYC).", "single points in four functionals, with PBE0's charges and bond orders, in the DFT code, 2 runs (4 to 9 atoms): 21 to 70 s each on 4 vCPUs (AMD EPYC).", "PBE0 single points without and with spin–orbit coupling, in the DFT code, 3 runs (4 to 13 atoms): 15 to 22 s each on 4 vCPUs (AMD EPYC).", "CCSD(T) in a triple-zeta basis, and MP2 in a quadruple-zeta one, in the DFT code (13 atoms): 67 s on 16 vCPUs (AMD EPYC).", "CCSD(T) in a triple-zeta basis, and MP2 in a quadruple-zeta one, in the DFT code (9 atoms): 49 s on 8 vCPUs (AMD EPYC).", "CCSD(T) in a triple-zeta basis, and MP2 in a quadruple-zeta one, in the DFT code, 2 runs (4 atoms): 28 to 47 s each on 4 vCPUs (AMD EPYC, Intel Xeon).", "PBE0-D3(BJ) single points of the two unrelaxed fragments, in the DFT code (9 atoms): 8 s on 4 vCPUs (AMD EPYC)."]}